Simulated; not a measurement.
{"formula": "Ca4CuZn", "space_group": "P4/mmm", "property": "optical response and colour of a metal", "method": {"name": "r²SCAN", "program": "dft", "known_error": "In our tests on 21 metals, its reflectance near 633 nm missed the measured one by 4 percentage points in the median, but by 19 to 28 in copper, TiN and AuAl₂, and in an earlier test by 38 in VN."}, "notes": ["The spectrum is that of independent particles, without local fields or spin–orbit coupling. The free electrons' damping isn't calculated, but taken as 0.1 eV. The transitions between bands are smeared by 0.1 eV, and their lifetimes, which would smooth peaks and dips, are left out.", "A reflectance is a flat surface's at normal incidence, and the colour is that of its mirror reflection in daylight. They and ε are means over polarisations. The film is free-standing and has that mean ε, and the sunlight is AM1.5G. The sphere is far smaller than the wavelength, and a value for a range is a mean over photon energy. The dip is the lowest clear local minimum from 390 to 750 nm, and its place is only rough.", "These are the figures of the magnetic order that is given, and can change much with that order. The plasma energy and colour can be far off if the moments are false.", "The lowest plasmon is taken as the first energy at which ε₁ rises through zero with an ε₂ under 2, or under 5 if that zero is sharp. The strongest peak of energy loss can lie far higher. Over 8 eV ε₁ often grazes zero, so the plasmon can be many eV wide, and another zero could have counted. Its energy hasn't been tested against measurement."], "caution": "The crystal's structure or ground state is in some doubt; see the notes after the results.", "structure": {"cell": {"a": 3.653, "c": 13.214}, "sites": [["Ca", "2g", 0, 0, 0.3646], ["Ca", "2h", 0.5, 0.5, 0.1283], ["Cu", "1a", 0, 0, 0], ["Zn", "1d", 0.5, 0.5, 0.5]], "relaxed_in": "r²SCAN", "starting_structure": "a calculated one from the Alexandria database"}, "values": {"unscreened_plasma_energy_of_free_electrons_eV": 4.34, "least_unscreened_plasma_energy_over_polarisations_eV": 4.24, "polarisation_of_plasmon_and_onset": "none, as they are those of the mean ε", "lowest_plasmon_eV": 9.8, "interband_onset_eV": null, "reflectance_percent": {"450 nm": 44, "550 nm": 74, "633 nm": 76, "650 nm": 75}, "permittivity_at_633_nm": {"ε1": -11, "ε2": 6.9}, "dip_in_reflectance": {"wavelength_nm": 440, "reflectance_percent": 41}, "interband_ε2": {"0.5 eV": 57, "0.75 eV": 19, "1 eV": 15, "1.25 eV": 14, "1.5 eV": 13, "2 eV": 5.9, "3 eV": 3.7, "5 eV": 3.4}, "plasmonic_quality_−ε1/ε2_at_633_nm": 1.6, "colour_CIELAB": {"L*": 88, "a*": -6, "b*": 22, "C*": 22}, "sunlight_absorbed_by_an_opaque_piece_percent": 30, "daylight_through_a_10_nm_film_percent": 57, "width_of_hyperbolic_range_eV": 0.0, "absorption_of_a_small_sphere_in_water_um2_per_um3": {"400 to 700 nm": 54, "700 to 1350 nm": 6.4}, "mean_interband_ε2_from_800_to_2500_nm": 19}, "ground_state": {"method": "r²SCAN", "program": "dft", "energy_above_hull_meV_per_atom": 40, "magnetic_order": "ferromagnetic", "kind_of_order_is_decided_in_this_method": false}, "notes_on_the_results": {"notes": ["The free electrons' plasma energy is 4.34 eV (4.2 across c and 4.5 along c). The mean ε₁ first rises through zero at 3.92 eV, but with an ε₂ of 3.3 that is too damped to count as a plasmon. With such a loss a zero counts only if its width is under a fifth of its energy, and this one's width is more than that energy. The lowest zero that is sharp, or has little loss, is the plasmon at 9.80 eV.", "Up to 8 eV, the mean ε₂ of the transitions between bands has local peaks of 3.9 at 2.9 eV and 4.2 at 4.4 eV. It is already over 1 at 0.3 eV, the lowest energy that is looked at, so no onset is given. A clear window, in which it stays under 1 just above the plasmon, is looked for only where the plasmon lies under 5 eV.", "At 633 nm, depending on the polarisation, it reflects 75% across c and 77% along c, a contrast of 2 points.", "Between 0.5 and 5 eV, a small sphere of it in water absorbs with its most prominent peak at 2.61 eV, where its cross-section for each volume is 96 μm² per μm³ and ε is −4.0 + 2.8i for the polarisation that absorbs most. The sphere's plasmon needs ε₁ near −3.5 and a small ε₂.", "From 4.21 eV to 4.79 eV, ε₁ is negative for one polarisation and positive for another, and that is the widest of several such stretches. But to count as hyperbolic it has to be larger in size than ε₂ in both, and no such range is 0.05 eV wide. Within that stretch it comes nearest at 4.46 eV, where ε is −0.62 + 4.3i across c and 0.59 + 4.1i along c.", "The remaining notes are on the crystal's structure and ground state.", "The magnetic order is undecided, since no order with opposed spins was tried. DFT often gives a metal weak moments that the real one lacks, so this one's may not be real."]}, "run_times": {"this_property": ["r²SCAN single point with independent-particle optics (6 atoms, 484 k-points, 242-point k-mesh for the optics, 107 bands, k·p interpolation between the k-points, spin-polarised): 2.1 min on 4 vCPUs (AMD EPYC)."]}}